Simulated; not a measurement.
{"formula": "Sr4AlSi3", "space_group": "Pmm2", "property": "relaxed structure and formation energy", "method": {"name": "r²SCAN", "program": "dft", "known_error": "On alloys and other crystals with few anions or none in our tests, it missed measured formation enthalpies by 0.05 eV per atom and volumes by 1.5% on average. Its competing phases and elements may have used any of our builds. Put on one zero, their energies agreed within 0.13 meV per atom in nine of ten, but about one magnetic run in fifty ended in another state."}, "notes": ["A learned potential took the relaxation's first steps, and DFT finished it. No distortion of lower symmetry was looked for, except any that an order of spins or orbitals brings, so the crystal may be unstable against one.", "The hull is built from a list of measured and predicted phases of these elements, in the same method. Most of those were relaxed by a learned potential and then loosely by DFT, which in a few left the potential's cell as it was.", "The states at the Fermi level are averaged over about 0.1 eV.", "A label such as Sr1 counts that element's sites, in the structure's order.", "The formation energy is relative to fcc Sr (ferromagnetic in r²SCAN, unlike the real metal; the moments lower that metal by about 8 meV per Sr atom), fcc Al and diamond Si.", "Our list of phases has no other structure of this formula, so none was compared."], "structure": {"cell": {"a": 4.173, "b": 4.816, "c": 11.599}, "sites": [["Sr", "1a", 0, 0, 0], ["Sr", "1b", 0, 0.5, 0.4864], ["Sr", "1c", 0.5, 0, 0.2688], ["Sr", "1d", 0.5, 0.5, 0.7744], ["Al", "1a", 0, 0, 0.6883], ["Si", "1b", 0, 0.5, 0.1949], ["Si", "1c", 0.5, 0, 0.5618], ["Si", "1d", 0.5, 0.5, 0.0727]], "relaxed_in": "r²SCAN", "before_relaxation": {"source": "a guess, made by putting other elements into another crystal's structure, and relaxing or resizing it with learned potentials", "space_group": "Pmm2", "cell": {"a": 4.164, "b": 4.82, "c": 11.614}, "sites": [["Sr", "1a", 0, 0, 0], ["Sr", "1b", 0, 0.5, 0.489], ["Sr", "1c", 0.5, 0, 0.2701], ["Sr", "1d", 0.5, 0.5, 0.7751], ["Al", "1a", 0, 0, 0.6901], ["Si", "1b", 0, 0.5, 0.1955], ["Si", "1c", 0.5, 0, 0.5615], ["Si", "1d", 0.5, 0.5, 0.0731]]}}, "values": {"formation_energy_eV_per_atom": -0.485, "energy_above_hull_meV_per_atom": 18, "cohesive_energy_eV_per_atom": 3.58, "band_gap_eV": 0.0, "states_at_fermi_level_per_eV_per_atom": 0.25, "unenhanced_sommerfeld_coefficient_mJ_per_K2_per_mol_of_atoms": 0.6, "density_g_per_cm3": 3.29, "volume_Å3_per_atom": 29.14, "magnetic_order": "none", "dimensions_of_bonding": 3, "is_polar": true, "nearest_neighbours_Å": {"Si–Si": 2.52, "Al–Si": 2.55, "Sr–Si": 3.3, "Sr–Al": 3.34}, "neighbours": {"Sr1": "6 Si at 3.30 Å, 1 Al at 3.62 Å and 8 Sr (2 at 3.75, 4 at 4.12 and 2 at 4.17 Å)", "Sr2": "5 Si (4 at 3.30 and 1 at 3.38 Å), 2 Al at 3.36 Å and 8 Sr (2 at 3.94, 4 at 4.07 and 2 at 4.17 Å)", "Sr3": "7 Si (4 at 3.30, 2 at 3.31 and 1 at 3.40 Å) and 8 Sr (2 at 3.75, 4 at 4.07 and 2 at 4.17 Å)", "Sr4": "4 Al at 3.34 Å, 3 Si (2 at 3.45 and 1 at 3.46 Å) and 8 Sr (2 at 3.94, 4 at 4.12 and 2 at 4.17 Å)", "Al": "2 Si at 2.55 Å (110° apart) and 7 Sr (4 at 3.34, 2 at 3.36 and 1 at 3.62 Å)", "Si1 and Si3": "2 Si at 2.52 Å (112° apart) and 7 Sr at 3.30 to 3.46 Å", "Si2": "2 Al at 2.55 Å (110° apart) and 7 Sr (4 at 3.30, 1 at 3.40 and 2 at 3.45 Å)"}, "lowest_mixture_of_other_formulas": [{"formula": "Sr3Al2Si2", "space_group": "Immm", "share_of_atoms": 0.438, "formation_energy_eV_per_atom": -0.483, "structure_is_from": "the Materials Project"}, {"formula": "SrSi", "space_group": "Cmcm", "share_of_atoms": 0.375, "formation_energy_eV_per_atom": -0.547, "structure_is_from": "the Materials Project"}, {"formula": "Sr2Si", "space_group": "Pnma", "share_of_atoms": 0.188, "formation_energy_eV_per_atom": -0.463, "structure_is_from": "the Materials Project"}], "energy_above_that_mixture_meV_per_atom": 18}, "notes_on_the_results": {"notes": ["The relaxed crystal is itself among the listed phases, one built by analogy with a form of Sr₄GaSi₃.", "No moments survive from a start with parallel spins."]}, "run_times": {"relaxation_and_ground_state": ["The learned potential PET-MAD, first guess at the structure, which DFT may not use (8 atoms): 12 s on 4 vCPUs (Intel Xeon).", "r²SCAN single point, 4 runs (8 atoms): from 10 s (168 k-points, light settings) to 17 s (168 k-points, spin-polarised, light settings) on 4 vCPUs (AMD EPYC), summing to 54 s.", "r²SCAN relaxation (8 atoms, 168 k-points, 5 steps): 10 s on 16 vCPUs (AMD EPYC).", "r²SCAN single point with band energies (8 atoms, 192 k-points, bands at 186 k-points): 9 s on 16 vCPUs (AMD EPYC).", "Together these used 9.5 vCPU-minutes."]}}